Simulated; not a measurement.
{"formula": "CrSnF4", "space_group": "C2/c", "property": "lattice thermal conductivity", "of": {"temperature_K": 300}, "method": {"name": "harmonic phonons by finite displacements in r²SCAN+U", "program": "Our DFT code for the forces and phonopy 4.13 for the interpolation, with our own scripts for the force constants and sums", "known_error": "In our tests of r²SCAN, 11 of 136 crystals with a measured structure had an imaginary mode, and in 7 crystals whose lowest mode was at 20i to 73i cm⁻¹, VASP's lay within 9 cm⁻¹ of it."}, "notes": ["Wavevectors q are in the reciprocal axes of the conventional cell.", "The values leave out spin–orbit coupling.", "The remaining notes are on the crystal's structure and ground state.", "In our tests on five chlorides and bromides, the gap in r²SCAN with a U was up to 1.5 eV too narrow. We have tested no fluoride, whose gap may be several eV too narrow.", "r²SCAN+U can choose the wrong magnetic order, or give one to a crystal that really has none."], "values": {"conductivity_W_per_m_K": null}, "structure": {"cell": {"a": 7.226, "b": 11.139, "c": 5.524, "beta": 127.89}, "sites": [["Cr", "4e", 0, 0.1029, 0.25], ["Sn", "4e", 0, 0.6322, 0.25], ["F", "8f", 0.157, 0.225, 0.1655], ["F", "8f", 0.2161, 0.0164, 0.7675]], "relaxed_in": "r²SCAN+U (U = 1 eV on Cr)", "starting_structure": "a calculated one from the Alexandria database"}, "ground_state": {"method": "r²SCAN+U", "program": "our DFT code", "energy_above_hull_meV_per_atom": 159, "magnetic_order": "ferromagnetic"}, "notes_on_the_results": {"notes": ["No conductivity was calculated, since the Boltzmann equation needs every phonon to be real.", "There are imaginary modes at 6 of the 6 wavevectors that were calculated. The lowest calculated mode is 88i cm⁻¹ at q = (1/2, 1/2, 0). It has 76% of its kinetic energy on F and 22% on Sn. F moves furthest. So the crystal would distort at 0 K, unless zero-point motion prevents it. Heat can make such a structure stable, which harmonic phonons can't show.", "The remaining notes are on the crystal's structure and ground state.", "Another structure of this formula, one from Alexandria in space group C2/c too but with its atoms arranged differently, lies 76 meV per atom below the crystal."]}, "run_times": {"this_property": ["Our DFT code, r²SCAN+U single point, 85 runs (spin-polarised): from 25 s (12 atoms, 192 k-points) to 2.2 min (24 atoms, 96 k-points) on 16 vCPUs (Intel Xeon), summing to 98 min.", "Our DFT code, PBEsol+U single point, 4 runs (12 atoms, spin-polarised): from 8 s to 11 s (both of those: 48 k-points) on 4 vCPUs, summing to 35 s.", "Our DFT code, PBEsol+U search for the lowest filling of the orbitals, 2 runs (12 atoms, 16 k-points, spin-polarised, light settings): 6 s each on 4 vCPUs (Intel Xeon).", "Our DFT code, PBEsol+U relaxation (12 atoms, 48 k-points, spin-polarised, 8 steps): 27 s on 4 vCPUs (Intel Xeon).", "Our DFT code, PBEsol+U relaxation (12 atoms, 224 k-points, spin-polarised, 2 steps): 16 s on 16 vCPUs (Intel Xeon).", "Our DFT code, PBEsol+U single point with band energies, 2 runs (12 atoms, 224 k-points, spin-polarised): 19 s (bands at 96 k-points) and 19 s (bands at 17 k-points) on 16 vCPUs (Intel Xeon).", "Our DFT code, PBEsol+U DFPT permittivity and Born charges with their ground state (12 atoms, 90 k-points, further k-points of its own for the field's response, spin-polarised): 43 s on 16 vCPUs (Intel Xeon).", "phonopy, phonon spectrum and thermal properties from given force constants (12 atoms): 6 s on 4 vCPUs (AMD EPYC).", "phonopy, phonon density of states from given force constants (12 atoms): 3 s on 4 vCPUs (AMD EPYC).", "Together these used 27 vCPU-hours."]}}